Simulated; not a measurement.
{"formula": "Nb2B3", "space_group": "Cmcm", "property": "core-level shift in X-ray photoemission", "of": {"line": "Nb 3d", "reference": "niobium, in space group 229"}, "method": {"name": "r²SCAN without spin–orbit coupling, with a core electron lifted to the Fermi level on one atom in a supercell of 90 atoms, and the valence electrons relaxed (ΔSCF). Our own script subtracts the reference crystal's result", "program": "VASP 6.6.1", "known_error": "In our tests on 43 lines of metals it missed the measured shifts by 0.3 eV on average, and Pd's and Pt's in intermetallics were about 0.6 too high."}, "notes": ["The sites of Nb are numbered as the structure lists them, and a value without a site is the mean over its atoms.", "A positive shift is a higher binding energy than the reference's. The initial-state part is from the level's depth in the ground state, and the screening part is positive where the hole is screened less well than in the reference. Satellites, vibrations and surfaces are left out.", "The level's depth is from the crystal's own cell, and the screening part from two runs of the supercell with the same settings, with the hole and without. There the hole's atom is a species of its own, and the others may have softer PAW files.", "The reference was calculated at its measured structure."], "structure": {"cell": {"a": 3.308, "b": 19.487, "c": 3.128}, "sites": [["Nb", "4c", 0, 0.0689, 0.25], ["Nb", "4c", 0, 0.7975, 0.25], ["B", "4c", 0, 0.3844, 0.25], ["B", "4c", 0, 0.477, 0.25], ["B", "4c", 0, 0.6652, 0.25]], "relaxed_in": "r²SCAN", "starting_structure": "a calculated one from the Materials Project"}, "values": {"binding_energy_from_the_fermi_level_eV": 203.54, "binding_energy_shift_eV": 1.24, "initial_state_part_eV": 1.14, "screening_part_eV": 0.1, "binding_energy_from_the_fermi_level_by_site_eV": {"Nb1": 203.9, "Nb2": 203.19}, "binding_energy_shift_by_site_eV": {"Nb1": 1.6, "Nb2": 0.88}, "initial_state_part_by_site_eV": {"Nb1": 1.54, "Nb2": 0.75}, "screening_part_by_site_eV": {"Nb1": 0.05, "Nb2": 0.14}, "counted_from": "the Fermi level", "reference_counted_from": "the Fermi level"}, "ground_state": {"method": "r²SCAN", "program": "our DFT code", "energy_above_hull_meV_per_atom": 0, "magnetic_order": "none"}, "run_times": {"this_property": ["VASP, r²SCAN ground state with its core levels, 2 runs: 19 s (1 atom, 23×23×23 k-mesh) and 71 s (10 atoms, 864 k-points) on 16 vCPUs.", "VASP, r²SCAN ΔSCF core-level binding energy from a ground state and a core-hole run, 3 runs: from 7.2 min (27 atoms, 4×4×4 k-mesh) to 26 min (90 atoms, 36 k-points) on 16 vCPUs (AMD EPYC), summing to 58 min.", "Together these used 16 vCPU-hours.", "Its runs, timed or not, include those on its reference."]}}